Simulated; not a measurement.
{"material": "amorphous Zn₆₀Mg₂₁Ga₁₁In₈ oxide", "family": "amorphous oxide semiconductors", "design": {"base": "Zn", "second": "In", "second_percent": 8, "third": "Ga", "third_percent": 11, "fourth": "Mg", "fourth_percent": 21}, "nominal_atomic_percent": {"Ga": 5.25, "In": 3.82, "Mg": 10.02, "O": 52.27, "Zn": 28.64}, "method": "One cell of this glass, which learned potentials quenched from the melt and DFT then relaxed. One cell's values scatter about the glass's. Springs kept the hot anions from pairing. So fast a quench leaves more disorder than a real glass has, and the composition may really crystallise or unmix. VASP then calculated the cells in r²SCAN+rVV10 at one k-point, without spin. A cell counts as relaxed if no force is over 0.15 eV/Å. A learned potential proposes how the ions follow a strain or a field, and directions in which it slides are pinned. That can leave one cell's modulus a fifth too high. The moduli are Voigt's averages, an upper bound. Neighbours are counted within 1.32 times the cation's usual distance to its three nearest anions, and their means are over the cations. The mean bond length averages each kind of bond's median. The formation energy is from the elements' crystals and molecules, whose runs had their own cutoff and k-meshes, with no correction. The electrons' responses are plain r²SCAN's. The spectrum is of independent electrons on a finer mesh, with the empty bands raised by HSE06's shift. Tauc's line is fitted where α is 30,000 to 200,000 per cm, and no gap is given where it ends well below the cells' lowest transitions. The index is at 633 nm, from ε∞ in a finite field, with that spectrum's dispersion.", "check_against_measurements": {"summary": "Against measurements on dense films and bulk glasses of oxides and oxynitrides, this method's mean error, and its root-mean-square error in a change, were: density 1% low and 5% (45 cases); Young's modulus 18% low and 21% (29 cases); index 1% high and 3% (34 cases); dielectric constant κ 3% low and 37% (76 cases); Tauc gap 13% low and 23% (31 cases, and 1 with no value). Over amorphous materials of all sorts, they were 1% high and 2% for 50 bond lengths, and 1% high and 13% for 53 coordination numbers. No formation energy or thermal conductivity was compared.", "properties": {"density": {"bar": "met", "least_change_taken_as_resolved": "12%"}, "Young's modulus": {"bar": "missed, with an error in a change of 21% (23% among films), against a bar of 11% and 64% for predicting no change", "least_change_taken_as_resolved": "26%"}, "refractive index": {"bar": "missed, with an error in a change of 4.1% among films, against a bar of 3.5% and 19% for predicting no change", "least_change_taken_as_resolved": "7%"}, "dielectric constant κ": {"bar": "missed, with an error in a change of 37% (45% among films), against a bar of 15% and 90% for predicting no change", "least_change_taken_as_resolved": "57%"}, "mean bond length": {"bar": "missed, with an error in a change of 2.7% among films, against a bar of 2% and 22% for predicting no change", "least_change_taken_as_resolved": "4%"}, "mean coordination number": {"bar": "missed, with an error in a change of 13% (15% among films), against a bar of 10% and 69% for predicting no change", "least_change_taken_as_resolved": "17%"}}}, "atoms_in_the_cell": {"Ga": 4, "In": 4, "Mg": 10, "O": 50, "Zn": 28}, "density_g_per_cm3": 5.072, "youngs_modulus_gpa": 104.521, "mean_coordination": 4.37, "mean_bond_length_angstrom": 2.002, "formation_energy_ev_per_atom": -1.887, "bulk_modulus_gpa": 111.133, "shear_modulus_gpa": 38.906, "failures": [], "structure_from_the_learned_potential": {"cubic_cell_side_angstrom": 10.617, "positions_angstrom": {"Ga": [[5.625, 5.836, 5.838], [1.004, 4.812, 9.934], [7.009, 6.365, 10.327], [10.117, 9.968, 1.655]], "In": [[3.052, 8.432, 6.525], [9.007, 4.977, 7.392], [5.028, 8.915, 4.144], [3.891, 3.435, 3.369]], "Mg": [[4.075, 0.906, 1.382], [0.579, 7.217, 7.503], [9.682, 5.528, 4.698], [9.688, 1.853, 10.129], [0.109, 8.167, 4.475], [8.321, 10.221, 4.306], [3.109, 4.987, 7.753], [8.72, 2.335, 5.862], [2.302, 6.002, 4.9], [2.912, 0.585, 4.107]], "O": [[10.537, 5.613, 8.704], [5.811, 5.321, 0.683], [6.4, 8.075, 9.962], [2.327, 6.491, 6.799], [6.409, 10.473, 4.597], [0.148, 3.284, 2.812], [7.607, 8.81, 7.555], [9.937, 3.875, 5.731], [9.373, 0.583, 5.529], [9.511, 9.029, 0.117], [5.417, 0.807, 7.956], [8.471, 3.048, 0.868], [0.263, 0.765, 8.383], [8.152, 0.61, 9.8], [3.96, 8.657, 8.483], [3.547, 7.648, 0.9], [0.962, 8.114, 9.283], [1.611, 1.381, 5.39], [5.547, 10.455, 0.485], [0.661, 9.109, 2.769], [6.008, 7.746, 2.635], [7.719, 2.596, 4.138], [2.837, 3.023, 7.953], [7.914, 3.035, 7.525], [3.785, 10.024, 5.524], [4.477, 1.957, 4.882], [3.141, 5.013, 2.17], [5.442, 2.363, 2.091], [8.604, 0.275, 2.376], [0.664, 6.313, 3.936], [2.491, 4.071, 4.894], [3.802, 10.001, 2.719], [8.702, 8.294, 4.205], [3.333, 7.465, 3.987], [0.764, 3.038, 10.252], [7.461, 5.634, 5.767], [5.286, 5.026, 4.137], [5.946, 2.949, 9.633], [8.448, 6.605, 0.809], [8.507, 5.367, 3.142], [3.269, 1.037, 10.091], [0.276, 0.673, 0.652], [5.264, 7.639, 6.054], [0.342, 5.625, 0.845], [7.471, 5.687, 8.704], [9.785, 6.703, 6.305], [4.915, 4.843, 7.165], [0.979, 8.884, 6.205], [2.731, 1.871, 2.522], [2.71, 5.525, 9.607]], "Zn": [[5.279, 0.521, 6.116], [4.536, 10.309, 9.362], [8.044, 9.274, 9.364], [2.504, 8.524, 2.429], [6.362, 4.194, 8.203], [3.921, 5.553, 0.464], [0.348, 9.909, 9.548], [4.322, 2.307, 8.963], [0.389, 0.181, 6.419], [1.197, 2.203, 1.484], [8.174, 7.745, 6.082], [2.765, 7.687, 9.742], [6.477, 3.429, 0.808], [10.151, 7.177, 10.488], [9.016, 2.341, 2.681], [1.187, 5.144, 2.515], [7.157, 4.43, 4.094], [7.915, 7.196, 2.731], [7.291, 0.409, 0.926], [5.855, 8.15, 7.96], [4.567, 6.359, 2.843], [5.304, 8.584, 0.962], [1.747, 1.764, 9.05], [9.171, 4.814, 1.389], [7.094, 1.601, 8.573], [6.126, 1.565, 3.713], [0.75, 2.996, 4.706], [3.024, 2.561, 6.114]]}}, "structure_relaxed_by_dft": {"cubic_cell_side_angstrom": 10.575, "positions_angstrom": {"Ga": [[5.596, 5.807, 5.799], [1.002, 4.797, 9.89], [6.98, 6.35, 10.291], [10.064, 9.926, 1.666]], "In": [[3.038, 8.409, 6.508], [8.974, 4.961, 7.368], [5.007, 8.868, 4.122], [3.881, 3.416, 3.357]], "Mg": [[4.047, 0.904, 1.373], [0.569, 7.214, 7.475], [9.654, 5.495, 4.673], [9.642, 1.855, 10.066], [0.107, 8.136, 4.475], [8.283, 10.167, 4.286], [3.069, 4.952, 7.687], [8.679, 2.322, 5.854], [2.301, 5.985, 4.879], [2.875, 0.562, 4.079]], "O": [[10.475, 5.63, 8.688], [5.79, 5.317, 0.73], [6.357, 8.056, 9.916], [2.308, 6.47, 6.771], [6.387, 10.41, 4.585], [0.142, 3.278, 2.792], [7.586, 8.786, 7.513], [9.908, 3.85, 5.723], [9.336, 0.584, 5.487], [9.455, 8.989, 0.132], [5.378, 0.818, 7.932], [8.447, 3.026, 0.855], [0.209, 0.784, 8.352], [8.118, 0.608, 9.775], [3.939, 8.619, 8.447], [3.531, 7.589, 0.903], [0.965, 8.107, 9.243], [1.607, 1.368, 5.367], [5.519, 10.436, 0.489], [0.669, 9.095, 2.79], [6.007, 7.727, 2.617], [7.688, 2.577, 4.136], [2.807, 3.008, 7.923], [7.893, 3.023, 7.518], [3.762, 9.989, 5.493], [4.475, 1.949, 4.855], [3.141, 4.953, 2.126], [5.416, 2.356, 2.085], [8.556, 0.285, 2.385], [0.671, 6.301, 3.915], [2.49, 4.058, 4.884], [3.789, 9.953, 2.695], [8.674, 8.257, 4.177], [3.341, 7.415, 3.958], [0.747, 3.027, 10.209], [7.439, 5.609, 5.747], [5.266, 5.0, 4.094], [5.911, 2.959, 9.612], [8.432, 6.567, 0.801], [8.486, 5.335, 3.128], [3.235, 1.03, 10.059], [0.267, 0.669, 0.643], [5.238, 7.612, 6.034], [0.368, 5.625, 0.847], [7.421, 5.684, 8.651], [9.758, 6.676, 6.268], [4.874, 4.8, 7.119], [0.973, 8.85, 6.189], [2.714, 1.857, 2.518], [2.71, 5.5, 9.536]], "Zn": [[5.263, 0.512, 6.099], [4.514, 10.26, 9.33], [8.003, 9.245, 9.326], [2.482, 8.47, 2.412], [6.324, 4.175, 8.162], [3.913, 5.485, 0.423], [0.346, 9.891, 9.54], [4.291, 2.312, 8.951], [0.378, 0.176, 6.4], [1.196, 2.198, 1.463], [8.126, 7.694, 6.051], [2.758, 7.633, 9.701], [6.469, 3.424, 0.825], [10.123, 7.154, 10.44], [8.981, 2.326, 2.685], [1.209, 5.13, 2.502], [7.129, 4.404, 4.065], [7.909, 7.169, 2.699], [7.258, 0.437, 0.932], [5.835, 8.11, 7.924], [4.576, 6.322, 2.769], [5.27, 8.567, 0.964], [1.72, 1.749, 8.996], [9.168, 4.783, 1.389], [7.053, 1.597, 8.563], [6.113, 1.534, 3.691], [0.754, 2.98, 4.688], [3.032, 2.526, 6.096]]}}, "run_times": ["melt and quench on the learned potential PET-MAD-S 1.6 (with VASP's single points, to correct its pressure), 6 runs (96 to 103 atoms): 2,651 to 4,115 s each on 16 vCPUs (AMD EPYC, Intel Xeon).", "r²SCAN+rVV10 relaxation in VASP, 6 runs (96 to 103 atoms): 532 to 1,152 s each on 16 vCPUs (AMD EPYC, Intel Xeon).", "r²SCAN response to a field in VASP, 4 runs (96 to 103 atoms): 1,533 to 2,931 s each on 16 vCPUs (AMD EPYC, Intel Xeon).", "r²SCAN+rVV10 force constants in VASP, 4 runs (96 to 103 atoms): 1,443 to 2,809 s each on 16 vCPUs (AMD EPYC, Intel Xeon).", "r²SCAN+rVV10 elastic constants in VASP, 6 runs (96 to 103 atoms): 1,841 to 4,033 s each on 16 vCPUs (AMD EPYC, Intel Xeon).", "HSE06 levels in VASP, 4 runs (96 to 103 atoms): 233 to 395 s each on 16 vCPUs (AMD EPYC, Intel Xeon).", "r²SCAN optical spectrum in VASP, 4 runs (96 to 103 atoms): 1,055 to 1,928 s each on 16 vCPUs (AMD EPYC, Intel Xeon)."]}